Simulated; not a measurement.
{"formula": "Ti4Fe2Ga5", "space_group": "P2/m", "property": "magnetocrystalline anisotropy and orbital moments", "method": {"name": "r²SCAN with spin–orbit coupling, in the projected form, by second variation, summed by tetrahedra", "program": "dft", "known_error": "On 20 ferromagnetic metals in our tests, given their measured structures and orders, it had the measured easy direction for 16 and the anisotropy constant within a factor of two for 10, but another order can reverse its sign. r²SCAN has no unique form for spins that can tilt. On 60 random magnets with small cells, in the DFT code but with smearing, older PAW data and coarser k-meshes, the spin–orbit part in its multicollinear form, which we trust less, differed from the projected form's by a median of 21%, and had the other sign for 6. In the projected form, second variation came within 10% of self-consistent runs for 56 of the 58 of those that had both."}, "notes": ["The anisotropy is for 0 K, and includes the dipolar energy. We haven't tested the orbital moments against measurements.", "An element's sites are numbered as they come in the structure.", "The remaining notes are on the crystal's structure and ground state.", "r²SCAN puts the magnetic metals Cr, Fe and Co too low in energy beside many of their compounds, so one that has been made can seem unstable, most of all where that element is among its competing phases.", "r²SCAN can give a metal moments that are too large, or that the real one lacks, and can choose the wrong order."], "caution": "Some of these results are doubtful; see the notes after them.", "values": {"anisotropy_constant_MJ_per_m3": 0.0028, "anisotropy_energy_meV_per_magnetic_atom": 0.0015, "hard_axis": "[304]", "direction_is_clear_of_the_k_point_error": false, "spin_magnetisation_T": 0.07, "orbital_moments_μB": {"spins along b": {"Ti1": -0.005, "Ti2": -0.01, "Fe": 0.031}, "spins along [1 0 −0.43]": {"Ti1": -0.01, "Ti2": -0.009, "Fe": 0.032}}}, "structure": {"cell": {"a": 6.688, "b": 3.001, "c": 8.304, "beta": 94.98}, "sites": [["Ti", "2m", 0.276, 0, 0.5609], ["Ti", "2m", 0.3208, 0, 0.1429], ["Fe", "2n", 0.4261, 0.5, 0.3614], ["Ga", "1b", 0, 0.5, 0], ["Ga", "2n", 0.0455, 0.5, 0.3244], ["Ga", "2n", 0.3343, 0.5, 0.855]], "relaxed_in": "r²SCAN", "starting_structure": "a calculated one from the Alexandria database"}, "ground_state": {"method": "r²SCAN", "program": "dft", "energy_above_hull_meV_per_atom": 84, "magnetic_order": "ferromagnetic"}, "notes_on_the_results": {"notes": ["Spin–orbit coupling is added to the collinear state by second variation. In r²SCAN the spin moments within atomic spheres are Ti1 −0.33, Ti2 −0.30, Fe 1.39 μB. The magnetic atoms are taken to be those of Fe.", "The easiest direction comes out as b. Spins along [1 0 −0.43] cost 0.0015 meV per magnetic atom more, and along [304], the hardest, 0.0818. The barrier between the first two is K = 0.0028 MJ/m³, to within about 0.0079 from the k-points and how they are summed. K is too near its error, so which direction is easier isn't settled.", "In meV per magnetic atom, the energy along [1 0 −0.43] less that along b is made of −0.0156 from spin–orbit coupling in second variation with smearing, +0.0082 from removing the smearing and +0.0089 from the dipolar fields between the atoms (without a sample's shape). Half the change in each element's spin–orbit energy is Ti −0.0055, Fe −0.0220, Ga +0.0117. That splits what two elements cause together equally between them, and would add up to the first part if second order were exact. The shares leave out what removing the smearing adds, so they are at best a rough guide to which element causes the anisotropy.", "Orbital moments are means over a site's atoms, projected on orthogonalised (Löwdin) atomic orbitals, in second variation, and positive where parallel to the atom's spin.", "The anisotropy field 2|K|/M would be 0.098 T and the hardness 0.82, but no field, magnetic hardness or energy product is given as a value, since K's sign isn't settled.", "The dipolar part is summed over the spin density of the run without spin–orbit coupling. It leaves out each atom's field on itself, taking an atom to be all the points that lie nearest to it. With touching spheres as the atoms, it would be +0.0081 meV per magnetic atom, in place of +0.0089.", "In its projected form, r²SCAN sees the spin density only along the direction that is being tested, so a tilt of the spins away from that direction has no exchange field.", "The finest k-mesh has 2,016 points. The directions' energies are summed on it by tetrahedra, which have no smearing but converge more slowly with the k-mesh. The density, the spin and orbital moments and the elements' shares have a Gaussian smearing of 0.1 eV. The PAW data and the cutoff, of 561 eV, are the defaults of the DFT code."]}, "run_times": {"this_property": ["r²SCAN single point (11 atoms, 252 k-points, spin-polarised): 44 s on 8 vCPUs (Intel Xeon).", "NumPy and SciPy, dipolar sum over the spin density: 8 s on 8 vCPUs (Intel Xeon).", "r²SCAN single point with force-theorem magnetic anisotropy, continued from the converged state (11 atoms, 252 k-points, 2,016-point k-mesh for the non-self-consistent bands, spin-polarised): 8.9 min on 8 vCPUs (Intel Xeon).", "Together these used 78 vCPU-minutes."]}}